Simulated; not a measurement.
{"formula": "WMnPd14", "space_group": "P4/mmm", "property": "electric field gradients and quadrupole couplings", "method": {"name": "r²SCAN", "program": "our DFT code", "known_error": "In our tests on 74 crystals, none a known magnet or with a U, 83 quadrupole couplings lay typically 10% from the measured ones, but small ones can be far off, and in four salts with nearly degenerate d orbitals Fe's Mössbauer splittings were mostly 1.6 to 3 times too large."}, "notes": ["The gradients are for atoms at rest. Vzz is the tensor's principal value of largest size. A coupling is the size of eQVzz/h, for the isotope's tabulated quadrupole moment Q (Stone, IAEA, INDC(NDS)-0833, 2021). A site's number counts its element's sites in the structure's order.", "Spin–orbit coupling is left out, which can move the gradients at and beside W. In our tests it moved some heavy elements' by next to nothing, and Bi's in Bi₂Se₃ by over half.", "We haven't compared a gradient at W with measurement, so the known error doesn't cover it.", "The gradients are those of the magnetic state, whose order, uneven filling of the orbitals or slight distortion can give a site a gradient or an asymmetry that the structure's symmetry forbids. Where it makes a site's atoms differ, the largest is given. An NQR line leaves out the hyperfine field of that order, which would split it.", "The remaining notes are on the crystal's structure and ground state.", "r²SCAN can give a metal moments that are too large, or that the real one lacks, and can choose the wrong order."], "caution": "Some of these results are doubtful; see the notes after them.", "values": {"sites": {"W": {"Vzz_1e21_V_per_m2": -3.9, "asymmetry": 0.0}, "Mn": {"Vzz_1e21_V_per_m2": -0.23, "asymmetry": 0.0, "Vzz_axis": "along c", "isotope": "55Mn", "quadrupole_coupling_size_MHz": 1.81, "highest_NQR_line_MHz": 0.542}, "Pd1": {"Vzz_1e21_V_per_m2": -1.14, "asymmetry": 0.0, "isotope": "105Pd", "quadrupole_coupling_size_MHz": 18.2, "highest_NQR_line_MHz": 5.45}, "Pd2": {"Vzz_1e21_V_per_m2": -3.01, "asymmetry": 0.0, "isotope": "105Pd", "quadrupole_coupling_size_MHz": 48.0, "highest_NQR_line_MHz": 14.4}, "Pd3": {"Vzz_1e21_V_per_m2": 0.82, "asymmetry": 0.25, "isotope": "105Pd", "quadrupole_coupling_size_MHz": 13.1, "highest_NQR_line_MHz": 3.88}, "Pd4": {"Vzz_1e21_V_per_m2": 6.74, "asymmetry": 0.62, "isotope": "105Pd", "quadrupole_coupling_size_MHz": 108, "highest_NQR_line_MHz": 30.3}, "Pd5": {"Vzz_1e21_V_per_m2": 5.39, "asymmetry": 0.43, "isotope": "105Pd", "quadrupole_coupling_size_MHz": 86.0, "highest_NQR_line_MHz": 24.9}}}, "structure": {"cell": {"a": 5.545, "c": 7.744}, "sites": [["W", "1a", 0, 0, 0], ["Mn", "1c", 0.5, 0.5, 0], ["Pd", "1b", 0, 0, 0.5], ["Pd", "1d", 0.5, 0.5, 0.5], ["Pd", "2e", 0, 0.5, 0.5], ["Pd", "2f", 0, 0.5, 0], ["Pd", "8r", 0.2476, 0.2476, 0.2418]], "relaxed_in": "r²SCAN", "starting_structure": "a calculated one from the Alexandria database"}, "ground_state": {"method": "r²SCAN", "program": "our DFT code", "energy_above_hull_meV_per_atom": 24, "magnetic_order": "ferromagnetic"}, "notes_on_the_results": {"notes": ["At Mn, a coarser mesh of k-points changes the gradient by 6%.", "By Löwdin's projections, Mn's d orbitals hold 5.42 electrons, and dxy + dx²−y² − (dxz + dyz)/2 − dz² is −0.01, with z along the axis of Vzz. These counts move charge from anions to cations, so they compare only between sites with like neighbours, and to about 0.03 electron. A positive imbalance makes Vzz more positive, but uneven p orbitals, which aren't counted, often outweigh it.", "The gradient at Pd1, Pd2, Pd3, Pd4 and Pd5 is what is left of large parts that cancel. In our repeats of gradients over 0.3 × 10²¹ V/m² that passed our other checks, our DFT code's and VASP's sizes differed by over a quarter at 3 of 36 sites of Pd and 12 of 55 of Pt.", "At W, Pd1, Pd2, Pd3, Pd4 and Pd5, a coarser mesh of k-points may change the gradient by up to a quarter, or by 0.04 × 10²¹ V/m² where it is small."]}, "run_times": {"this_property": ["Our DFT code, r²SCAN single point with electric field gradients, 2 runs (16 atoms, spin-polarised): 48 s (392 k-points) and 59 s (768 k-points) on 16 vCPUs.", "Our DFT code, r²SCAN single point (16 atoms, 864 k-points, spin-polarised): 2.4 min on 16 vCPUs (Intel Xeon).", "Together these used 67 vCPU-minutes."]}}